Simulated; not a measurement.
{"formula": "FePS3", "space_group": "C2/m", "property": "a magnetic insulator's quasiparticle gap, and each spin's band edges", "method": {"name": "spin-polarised G₀W₀, starting from the crystal as relaxed in r²SCAN+rVV10", "program": "VASP 6.6.1; our DFT code", "settings": {"start": "r²SCAN+U"}, "in_general": "One step of many-body perturbation theory corrects each spin's band edges, in the ground state's magnetic order. Multiplets and phonons are left out, as is spin–orbit coupling unless named. Against 15 magnets' measured, mostly optical gaps, G₀W₀ from r²SCAN missed by 0.35 eV on average. From HSE06 it was near for Mn²⁺, and otherwise 0.8–1.8 eV too wide. In one more, nearly gapless in r²SCAN, both were far too narrow. VASP calculates every self-energy. Our own scripts extrapolate its results in mesh and basis, carry the basis's effect from state to state by a fit, interpolate between k-points, and add spin–orbit shifts from r²SCAN+U, or else PBEsol+U."}, "structure": {"cell": {"a": 5.864, "b": 10.304, "c": 6.692, "beta": 107.13}, "sites": [["Fe", "4g", 0, 0.1762, 0], ["P", "4i", 0.4473, 0, 0.8291], ["S", "4i", 0.2381, 0, 0.2394], ["S", "8j", 0.2467, 0.3336, 0.2481]], "relaxed_in": "r²SCAN+rVV10", "starting_structure": "a measured one from the Crystallography Open Database"}, "values": {"band_gap_by_G₀W₀_from_r²SCAN+U_in_eV": null, "least_direct_gap_within_one_spin_by_G₀W₀_from_r²SCAN+U_in_eV": null, "splitting_of_the_conduction_edge_between_the_spins_by_G₀W₀_from_r²SCAN+U_in_eV": null, "splitting_of_the_valence_edge_between_the_spins_by_G₀W₀_from_r²SCAN+U_in_eV": null, "edges_in_opposite_spins_by_G₀W₀_from_r²SCAN+U": null, "band_gap_of_the_r²SCAN+U_run_from_which_G₀W₀_starts_in_eV": null, "margin_from_the_conduction_edge_up_to_the_lowest_empty_d_level_by_G₀W₀_from_r²SCAN+U_in_eV": null, "band_gap_by_G₀W₀_from_r²SCAN+U_with_spin–orbit_coupling_in_eV": null, "splitting_of_the_conduction_edge_between_the_spins_by_G₀W₀_from_r²SCAN+U_with_spin–orbit_coupling_in_eV": null, "margin_from_the_conduction_edge_up_to_the_lowest_empty_d_level_by_G₀W₀_from_r²SCAN+U_with_spin–orbit_coupling_in_eV": null}, "notes_on_the_results": {"notes": ["G₀W₀ from r²SCAN+U: no result. VASP's gap in r²SCAN, on its k-mesh, is 0.18 eV where the ground state's is 0.59, so its run settled in another state. On 8 k-points and with the smallest basis, G₀W₀'s gap is 1.92 eV, which isn't counted."]}, "run_times": {"this_calculation": ["Our DFT code, r²SCAN+rVV10 single point with band energies (20 atoms, 96 k-points, bands at 1 k-point, spin-polarised): 55 s on 16 vCPUs (Intel Xeon)."]}}